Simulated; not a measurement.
{"series": "Loss of a proton from Ca(II) with 1 × malonate, at a net charge of q", "what_changes": "the net charge q, by protons", "about": "These values are gathered from the members' own records, and the series may have further members that aren't given here. A pair of members is compared in the methods that have both. The methods disagree on it if two put it in opposite orders, each by more than any stated margin, and it's otherwise too close to tell if one is within that margin. Signs are counted likewise. A percentage is null where the mean size is within the margin. Agreement between methods doesn't show that they're right.", "quantities": [{"quantity": "pKa, with 12 outer waters", "methods_and_checks": ["Single points in def2-TZVPD and SMD water, with any CCSD(T) in a local approximation (DLPNO) and near its basis limit, on B3LYP-D4's structures and vibrations of the lowest forms that a learned potential proposed, at 25 °C. Any CCSD(T) has ωB97M-V's outer waters. All methods share their arrangements, which scatter by about 6 kJ/mol a solute, so small differences between members may be chance. Against 183 pKa values of complexes and oxoacids that were measured, or follow from measured constants, ωB97M-V's values with 12 outer waters were 1.6 powers of ten off on average (26% of their mean size), with a mean error of −0.3. The other methods' average misses were: PBE0-D3(BJ) 2.2, r²SCAN-D4 2.6, CCSD(T) 2.1 (on 81). Between like-charged cases that differ only in the ion or the ligand, the 1548 changes were off by 55% of their measured mean size, and 90% of the 1221 of a power of ten or more had the right sign. Within one oxidation state, the 563 changes were off by 80% of their measured mean size, and 85% of the 362 of a power of ten or more had the right sign. The check of ωB97M-V, whose marks were 2 powers of ten, 50% and 85%, was missed. "], "members": [{"member": "q = +1", "note": "[Ca(C₃H₃O₄)(H₂O)₆]⁺ + H₂O ⇌ [Ca(C₃H₂O₄)(H₂O)₇] + H⁺.", "ωB97M-V": 3.5, "PBE0-D3(BJ)": 2.9, "r²SCAN-D4": 2.9}, {"member": "q = 0", "note": "[Ca(C₃H₂O₄)(H₂O)₇] ⇌ [Ca(C₃H₂O₄)(OH)(H₂O)₅]⁻ + H₂O + H⁺.", "ωB97M-V": 13.0, "PBE0-D3(BJ)": 10.5, "r²SCAN-D4": 10.1}], "agreement": {"margin": 0.5, "all methods": {"on_each_member's_sign": {"agree": 2, "disagree": 0}, "on_each_pair's_order": {"agree": 1, "disagree": 0}}, "PBE0-D3(BJ) against ωB97M-V": {"on_each_member's_sign": {"agree": 2, "disagree": 0}, "on_each_pair's_order": {"agree": 1, "disagree": 0}, "mean_difference": -1.55, "mean_absolute_difference_as_percent_of_the_mean_size": 18.8, "mean_absolute_difference_in_changes_between_members_as_percent_of_their_mean_size": 20.0}, "r²SCAN-D4 against ωB97M-V": {"on_each_member's_sign": {"agree": 2, "disagree": 0}, "on_each_pair's_order": {"agree": 1, "disagree": 0}, "mean_difference": -1.75, "mean_absolute_difference_as_percent_of_the_mean_size": 21.2, "mean_absolute_difference_in_changes_between_members_as_percent_of_their_mean_size": 24.2}}}, {"quantity": "pKa, with no outer waters", "methods_and_checks": ["Single points in def2-TZVPD and SMD water, with any CCSD(T) in a local approximation (DLPNO) and near its basis limit, on B3LYP-D4's structures and vibrations of the lowest forms that a learned potential proposed, at 25 °C. Each species' form was chosen by ωB97M-V, allowing for outer waters, and so needn't be its lowest without them, or in another method. Against 184 pKa values of complexes and oxoacids that were measured, or follow from measured constants, ωB97M-V's values with no outer waters were 3.7 powers of ten off on average (61% of their mean size), with a mean error of −1.6. The other methods' average misses were: PBE0-D3(BJ) 3.7, r²SCAN-D4 3.6, LC-ωPBE-D3(BJ) 3.8, CCSD(T) 4.3 (on 98). Between like-charged cases that differ only in the ion or the ligand, the 1583 changes were off by 91% of their measured mean size, and 87% of the 1256 of a power of ten or more had the right sign. Within one oxidation state, the 564 changes were off by 118% of their measured mean size, and 85% of the 363 of a power of ten or more had the right sign. The check of ωB97M-V, whose marks were 2 powers of ten, 50% and 85%, was missed. "], "members": [{"member": "q = +1", "note": "[Ca(C₃H₃O₄)(H₂O)₆]⁺ + H₂O ⇌ [Ca(C₃H₂O₄)(H₂O)₇] + H⁺.", "ωB97M-V": 6.1, "PBE0-D3(BJ)": 8.9, "r²SCAN-D4": 7.3, "LC-ωPBE-D3(BJ)": 10.0}, {"member": "q = 0", "note": "[Ca(C₃H₂O₄)(H₂O)₇] ⇌ [Ca(C₃H₂O₄)(OH)(H₂O)₅]⁻ + H₂O + H⁺.", "ωB97M-V": 16.3, "PBE0-D3(BJ)": 17.1, "r²SCAN-D4": 16.5, "LC-ωPBE-D3(BJ)": 17.6}], "agreement": {"margin": 0.5, "all methods": {"on_each_member's_sign": {"agree": 2, "disagree": 0}, "on_each_pair's_order": {"agree": 1, "disagree": 0}}, "PBE0-D3(BJ) against ωB97M-V": {"on_each_member's_sign": {"agree": 2, "disagree": 0}, "on_each_pair's_order": {"agree": 1, "disagree": 0}, "mean_difference": 1.8, "mean_absolute_difference_as_percent_of_the_mean_size": 16.1, "mean_absolute_difference_in_changes_between_members_as_percent_of_their_mean_size": 19.6}, "r²SCAN-D4 against ωB97M-V": {"on_each_member's_sign": {"agree": 2, "disagree": 0}, "on_each_pair's_order": {"agree": 1, "disagree": 0}, "mean_difference": 0.7, "mean_absolute_difference_as_percent_of_the_mean_size": 6.2, "mean_absolute_difference_in_changes_between_members_as_percent_of_their_mean_size": 9.8}, "LC-ωPBE-D3(BJ) against ωB97M-V": {"on_each_member's_sign": {"agree": 2, "disagree": 0}, "on_each_pair's_order": {"agree": 1, "disagree": 0}, "mean_difference": 2.6, "mean_absolute_difference_as_percent_of_the_mean_size": 23.2, "mean_absolute_difference_in_changes_between_members_as_percent_of_their_mean_size": 25.5}}}]}